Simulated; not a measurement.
{"formula": "Cr2OCl2", "space_group": "Fddd", "property": "Bader charges", "method": {"name": "r²SCAN+U (U = 1 eV on Cr), with Bader's analysis of the density", "program": "our DFT code", "known_error": "In our tests on over 100 crystals, our DFT code's and VASP's mean charges of an element differed by 0.01 e in the median, and by about 0.3 e at most, in perchlorates, where our DFT code's match a calculation with all the electrons."}, "notes": ["A Bader charge is not an oxidation state: in a salt it's usually smaller, and in an alloy it also counts how the atoms share the space.", "Our own script averages the atoms' charges, and gives any maximum of the density on a bond between two like atoms of a non-metal or metalloid to those atoms.", "The remaining notes are on the crystal's structure and ground state.", "In our tests on five chlorides and bromides, the gap in r²SCAN with a U was up to 1.5 eV too narrow.", "r²SCAN+U can choose the wrong magnetic order, or give one to a crystal that really has none."], "caution": "The crystal's structure or ground state is in some doubt; see the notes after the results.", "values": {"mean_charges_e": {"Cr": 1.4, "O": -1.36, "Cl": -0.72}, "mean_basin_volumes_Å3": {"Cr": 12.6, "O": 12.9, "Cl": 28.1}}, "structure": {"origin_choice": 2, "cell": {"a": 7.341, "b": 10.218, "c": 10.058}, "sites": [["Cr", "16c", 0, 0, 0], ["O", "8a", 0.125, 0.125, 0.125], ["Cl", "16g", 0.125, 0.125, 0.4294]], "relaxed_in": "r²SCAN+U (U = 1 eV on Cr)", "starting_structure": "a calculated one from the Open Quantum Materials Database"}, "ground_state": {"method": "r²SCAN+U", "program": "our DFT code", "energy_above_hull_meV_per_atom": 51, "magnetic_order": "antiferromagnetic"}, "notes_on_the_results": {"notes": ["The remaining notes are on the crystal's structure and ground state.", "The lowest calculated mixture of competing phases rests on the fitted energy of Cr, with which that metal's compounds are usually off by 0.1 eV for each of its atoms, and seldom by over 0.3. Alloys and other metal-rich compounds of Cr are left out in r²SCAN+U, and one of them might lower the mixture."]}, "run_times": {"this_property": ["Our DFT code, r²SCAN+U single point with Bader charges (10 atoms, 6×6×6 k-mesh, spin-polarised): 10 s on 16 vCPUs (AMD EPYC)."]}}